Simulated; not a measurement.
{"formula": "InSe3", "space_group": "P1", "property": "point defect", "of": {"defect": "Se vacancy", "site": ["Se", "1a", 0.9793, 0.7258, 0.347]}, "method": {"name": "HSE06 supercell at one k-point, with the atoms held where r²SCAN+rVV10 left them after a search in PBEsol, and corrected for its size", "program": "VASP 6.6.1, with our DFT code for the band gap and the permittivities, and pydefect 0.10.1 for the correction", "known_error": "Seven anion vacancies' levels were 0.5 eV from measured ones on average."}, "caution": "Some of these results are doubtful; see the notes after them.", "values": {"host_band_gap_eV": 1.4, "stable_charges": [1, 0, -2, -3], "further_charges_may_be_stable": true, "transition_levels": [{"charges": "+1/0", "above_valence_band_eV": 0.26, "below_conduction_band_eV": 1.15}, {"charges": "0/-2", "above_valence_band_eV": 1.33, "below_conduction_band_eV": 0.07}, {"charges": "-2/-3", "above_valence_band_eV": 1.4, "below_conduction_band_eV": 0.0}]}, "structure": {"cell": {"a": 4.102, "b": 7.622, "c": 8.078, "alpha": 67.22, "beta": 84, "gamma": 81}, "sites": [["In", "1a", 0, 0, 0], ["In", "1a", 0.4339, 0.4613, 0.7293], ["Se", "1a", 0.2597, 0.8247, 0.5396], ["Se", "1a", 0.4144, 0.5359, 0.2465], ["Se", "1a", 0.4706, 0.2672, 0.5252], ["Se", "1a", 0.5559, 0.9015, 0.8641], ["Se", "1a", 0.9059, 0.3609, 0.9621], ["Se", "1a", 0.9793, 0.7258, 0.347]], "relaxed_in": "r²SCAN+rVV10", "starting_structure": "a calculated one from the Alexandria database"}, "ground_state": {"method": "r²SCAN+rVV10", "program": "our DFT code", "energy_above_hull_meV_per_atom": 85, "magnetic_order": "none"}, "notes_on_the_results": {"notes": ["Charges from +2 to −4 were calculated, in a supercell of 48 atoms whose images lie 10.9 Å apart. There, at one mean-value k-point, away from Γ, VASP relaxed 28 defect structures with PBEsol, and then, with r²SCAN+rVV10, the best at each charge that the defect held. A relaxation stops, often at its first step in the second functional, once it is predicted to gain under 4 meV more in the first or 8 meV in the second, and that gain is counted. One that runs out of steps may have up to 50 meV left. The size correction (after Kumagai and Oba) uses a static permittivity of 8.7 to 19.7 by axis. Of three sites it is on the one that is lowest at a charge of 0, by 0.44 and 1.27 eV in PBEsol. Its other charges were started only there, and on another site its levels may differ. Of the six sites that Se has, only three were calculated.", "VASP then ran HSE06 on seven of the defect's structures and on the perfect cell, with the atoms held. Those are the states that were stable in r²SCAN or might become so, and the hybrid hasn't tested any other charge. The valence-band top is the perfect cell's highest level, moved by r²SCAN's step from its k-point to the true top, and the gap of 1.4 eV is HSE06's by our DFT code.", "As the Fermi level rises through the gap, the defect's charge seems to go from +1 to 0, then −2, then −3. (+1/0) lies 0.26 eV above the valence-band top and 1.15 eV below the conduction-band bottom. (0/−2) lies 1.33 eV above the valence-band top and 0.07 eV below the conduction-band bottom. It takes more than one electron at once (negative U), and there the charge −1 lies 0.18 eV higher. (−2/−3) lies 1.40 eV above the valence-band top and 0.00 eV below the conduction-band bottom.", "Counting from the valence-band top, the study from r²SCAN+rVV10's energies, in the same gap, has (+2/+1) at 0.09 eV; (+1/0) at 0.26 eV; (0/−3) at 1.18 eV; (−3/−4) at 1.38 eV.", "At a charge of 0, one Se atom nearby moves 2.3 Å, into the empty site (so that the vacancy is then on that atom's site), and then has 2 Se at 2.46 to 2.97 Å and 1 In at 2.59 Å. At a charge of +1, with one unpaired electron and 66% of the atoms' spin on two Se, one In atom nearby moves 1.9 Å away from the site, and then has 5 Se at 2.63 to 2.90 Å, and two Se have formed a bond of 2.36 Å. At a charge of −2, one Se atom nearby moves 2.4 Å, into the empty site (so that the vacancy is then on that atom's site), and then has 2 Se at 2.46 to 2.95 Å and 1 In at 2.58 Å, and 4 atoms have between them formed 2 Se–Se bonds of 2.46 to 2.57 Å. At a charge of −3, with one unpaired electron and 52% of the atoms' spin on one In and two Se, one In atom nearby moves 1.5 Å towards the site, and then has 4 Se at 2.71 to 3.07 Å, and two Se have formed a bond of 2.76 Å.", "That near the conduction-band bottom, and at so high a charge, (0/−2) and (−2/−3) may not lie in the gap at all, given the error of the correction for the cell's size.", "At a charge of 0 and −2 the vacancy has moved from the site that is named to a neighbouring one, which may be of another kind. Only the nearest neighbours are listed, so longer bonds may be left out.", "The study in r²SCAN has these doubts, which the hybrid hasn't tested. A separate search, for the crystal's doping limits, found this defect lower, with a formation energy at the valence-band top of 2.36 eV at a charge of −2 and 3.90 eV at −3, though perhaps on another site. So a stable charge or a level may be missing or wrong here.", "The remaining notes are on the crystal's structure and ground state.", "Another structure of this formula, one from Alexandria in space group P1 too but with its atoms arranged differently, lies 22 meV per atom below the crystal.", "At its size, the gap in r²SCAN+rVV10 is typically 20 to 40% too narrow, by our tests, and can be under half the real one."]}, "run_times": {"this_property": ["Our DFT code, r²SCAN single point (8 atoms, 48 k-points): 16 s on 4 vCPUs (AMD EPYC).", "Our DFT code, r²SCAN single point (8 atoms, 180 k-points): 14 s on 16 vCPUs (AMD EPYC).", "Our DFT code, r²SCAN single point with band energies (8 atoms, 96 k-points, bands at 298 k-points): 22 s on 16 vCPUs (AMD EPYC).", "Our DFT code, r²SCAN single point with band energies (8 atoms, 96 k-points, bands at 22 k-points): 32 s on 4 vCPUs (AMD EPYC).", "Our DFT code, HSE06 single point with band energies (8 atoms, 72 k-points, bands at 5 k-points): 6.3 min on 16 vCPUs (Intel Xeon).", "Our DFT code, r²SCAN single point with band energies (8 atoms, 96 k-points, bands at 4 k-points): 28 s on 4 vCPUs (Intel Xeon).", "Our DFT code, r²SCAN DFPT Γ-point phonons, permittivity and Born charges with their ground state (8 atoms, 96 k-points, further k-points of its own for the field's response): 4.1 min on 16 vCPUs (Intel Xeon).", "pydefect, finite-size charge corrections, 34 runs: 2 to 3 s each on 4 vCPUs, summing to 87 s.", "Its runs, timed or not, include those on the perfect crystal, and the semilocal search for the defect's structures."]}}